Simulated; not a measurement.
{"formula": "Sr2CuO2IBr", "space_group": "I4mm", "property": "magnetic ground state among collinear orders", "method": {"name": "r²SCAN+U+rVV10 (U = 3 eV on Cu)", "program": "dft", "known_error": "It can choose the wrong order, or give one to a crystal that really has none, and on three antiferromagnets of divalent Cu in our tests, r²SCAN with a U made the strongest coupling 1.3 to 1.9 times the measured one. Its competing phases and elements may have used any of our builds. Put on one zero, their energies agreed within 0.13 meV per atom in nine of ten, but about one magnetic run in fifty ended in another state."}, "notes": ["The moments are spins alone, and a site's is that within a sphere whose radius is about 0.4 of its atom's shortest bond.", "The values with spin–orbit coupling rest on a further run, with no atom moved and the spins started along c. All the others leave it out.", "In our tests on ten oxides and oxychlorides of divalent Cu, the gap in r²SCAN with a U missed measured ones by 0.4 eV on average, and was from 1.0 too narrow to 0.4 too wide.", "With spin–orbit coupling a gap in r²SCAN+U+rVV10 is usually too narrow, so it needn't be nearer the real one than the gap without."], "caution": "Some of these results are doubtful; see the notes after them.", "structure": {"cell": {"a": 4.004, "c": 18.53}, "sites": [["Sr", "2a", 0, 0, 0], ["Sr", "2a", 0, 0, 0.1781], ["Cu", "2a", 0, 0, 0.588], ["O", "4b", 0, 0.5, 0.0878], ["I", "2a", 0, 0, 0.4049], ["Br", "2a", 0, 0, 0.751]], "relaxed_in": "r²SCAN+U+rVV10 (U = 3 eV on Cu)", "starting_structure": "a calculated one from the Open Quantum Materials Database"}, "values": {"magnetic_order": "antiferromagnetic", "kind_of_order_is_decided_in_this_method": true, "net_moment_μB_per_formula_unit": 0.0, "site_moments_μB": {"Cu": [0.58, -0.58]}, "with_spin_orbit": {"sizes_of_spin_moments_μB": {"Cu": 0.58}}, "without_it_on_the_same_k_points": {"sizes_of_spin_moments_μB": {"Cu": 0.58}}, "list_of_orders": [{"order": "the ground state's order (spins opposed in all of the Cu–Cu pairs at 4.01 Å and half at 9.67 Å)", "energy_meV_per_magnetic_atom": -164}, {"order": "spins opposed in half of the Cu–Cu pairs at 4.01 Å and half at 9.67 Å", "energy_meV_per_magnetic_atom": -78}, {"order": "parallel spins", "energy_meV_per_magnetic_atom": 0}, {"order": "spins opposed in none of the Cu–Cu pairs at 4.01 Å and all at 9.67 Å (0.3 μB on Cu)", "energy_meV_per_magnetic_atom": 29}]}, "ground_state": {"method": "r²SCAN+U+rVV10", "program": "dft", "energy_above_hull_meV_per_atom": 3}, "notes_on_the_results": {"notes": ["By their coarse meshes of k-points, the list's energies can be several meV off.", "Spins are opposed in all of the Cu–Cu pairs at 4.00 Å and in none at 5.66 Å. The spins form alternating (110) layers, 2.8 Å apart. The pairs that O bridges at over 140° are Cu–O–Cu at 4.00 Å (180°), all opposed.", "This is the lowest state found from five collinear starts. The list's distances and energies, per Cu, are from rougher runs with fewer k-points, on the structure relaxed from parallel spins. With the two compared states relaxed and with the full k-points, this state lies 161 meV per Cu below parallel spins. The list leaves out the state without moments, which lies at +58. In the list, the states at 0 and +29 are metals.", "The electrons with a U may settle in several states, and this is the lowest that a search found in this cell."]}}